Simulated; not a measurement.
{"formula": "Lu", "space_group": "R-3m", "property": "plasma frequency and Fermi velocity", "method": {"name": "r²SCAN", "program": "The DFT code and BoltzTraP2 26.3.1", "known_error": "In our tests on 28 metals, its plasma frequencies missed the measured ones by 13% in the median and were mostly too high, most of all in the magnets Fe and FeSn, at 1.7 and 2.6 times the measured."}, "notes": ["BoltzTraP2 interpolated the bands from 256 irreducible k-points. The sums over the Fermi surface are at 300 K, without spin–orbit coupling. The plasma frequency is Drude's, unscreened. All electrons are taken to have one mean free path λ, which isn't calculated. Correlations that make electrons heavier are left out.", "These are the figures of the magnetic order that is given, and can change much with that order.", "The remaining notes are on the crystal's structure and ground state.", "A real form can lie above another if it is made at high pressure or temperature. DFT can also misrank two forms, as r²SCAN puts rutile above anatase, and hcp Co above bcc.", "r²SCAN can give a metal moments that are too large, or that the real one lacks, and can choose the wrong order."], "values": {"plasma_frequency_eV": 3.04, "rms_fermi_velocity_1e5_m_per_s": 3.88, "resistivity_times_mean_free_path_1e-16_ohm_m2": 21.4, "lowest_plasma_frequency_eV": 1.91, "highest_plasma_frequency_eV": 3.46, "resistivity_times_mean_free_path_along_best_axis_1e-16_ohm_m2": 16.7, "resistivity_times_mean_free_path_along_worst_axis_1e-16_ohm_m2": 49.9}, "structure": {"cell": {"a": 3.466, "c": 25.128}, "sites": [["Lu", "3a", 0, 0, 0], ["Lu", "6c", 0, 0, 0.2221]], "relaxed_in": "r²SCAN", "starting_structure": "a calculated one from the Materials Project"}, "ground_state": {"method": "r²SCAN", "program": "dft", "energy_above_hull_meV_per_atom": 14, "magnetic_order": "antiferromagnetic"}, "notes_on_the_results": {"notes": ["The plasma frequency is 3.46 eV in the ab plane and 1.91 along c, with a root mean square of 3.04. On their own k-mesh, these sums have 0.68 states per eV and atom at the Fermi level.", "The resistivity times λ is 16.7 × 10⁻¹⁶ Ω m² in the ab plane and 49.9 along c, with a harmonic mean of 21.4.", "The remaining notes are on the crystal's structure and ground state.", "Another structure of this formula, a measured one (COD 1538083) in space group P6_3/mmc, lies 14 meV per atom below the crystal."]}, "run_times": {"this_property": ["r²SCAN single point with band energies, 3 runs (3 atoms, 2,700 k-points, spin-polarised): from 27 s (bands at 111 k-points) to 32 s (bands at 320 k-points) on 16 vCPUs (AMD EPYC), summing to 90 s.", "BoltzTraP2, band interpolation and Boltzmann transport, 2 runs (3 atoms, 8 bands): 4 s (111 irreducible k-points) and 6 s (256 irreducible k-points) on 4 vCPUs (AMD EPYC).", "Together these used 25 vCPU-minutes."]}}